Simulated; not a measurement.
{"step": "SiHCH3* → CH3* + SiH*", "face": "δ-Ni₂Si(100)", "about": "Part of a network of reactions for the thermal atomic layer deposition of Ni2Si on itself. The slab was cut from the crystal at rev-vdW-DF2's lattice (a = 5.016, b = 3.715, c = 7.040 Å), and is 6.9 Å thick, with its lowest 44% of atoms held and Ni outermost. In rev-vdW-DF2 it had the lowest surface energy, by only 1 to 3%, of 57 endings of 9 low-index faces that aren't polar, each in its smallest cell, at chemical potentials midway between those of the film's equilibria with its two neighbouring solids. In rev-vdW-DF2's tests of this slab with Cl, CO and an adatom, a finer k-mesh than the energies' moved an energy of adsorption by up to 0.007 eV (0.5%), a wider cell (where the site was the same) by 0.009 eV (0.7%), and more held layers by 0.07 eV (5.0%), where the percentages are of those energies' mean size. The film is taken to be this form of the crystal, though it may grow in another, or be amorphous.", "method": "Plane-wave PAW DFT in our DFT code. rev-vdW-DF2 made the structures and vibrations, from starts that learned potentials proposed, and r²SCAN+rVV10, optB88-vdW and RPBE are single points on those structures. optB88-vdW is close kin to rev-vdW-DF2, so their agreement shows little, and RPBE has no dispersion, so it binds large fragments too weakly. A star marks what is adsorbed. Each fragment is alone in its cell on a clean face, where a film that grows is crowded and rough. Energies are electronic, with no zero-point energy unless they say so. The slab is Ni48Si24, with its lowest 32 atoms held, in a cell of 1.05 nm² by 22.5 Å, with a dipole correction. Its k-mesh is 2×2 shifted for structures and 3×3 for energies, which are extrapolated from a Gaussian smearing of 0.2 eV. Each energy had a search for lower electronic states. rev-vdW-DF2's also tested for a magnet, and the other methods have spin only where it found one. Wavenumbers are with the slab held still, so by the reduced mass the stretch of a bond to one of its atoms is too low, by up to about half where that atom is much the lighter. Reactants and products are each at their lowest found, and apart, from runs that aren't among those timed here. Atoms count as bonded within 1.22 times the sum of their covalent radii plus 0.1 Å, and hollows of different stacking aren't told apart.", "search": "The learned potential PET-MAD began 18 scans and 40 guesses with the bonds half made, and refined the lowest, which it also tried at 24 other places. Another learned potential climbed from 32 copies of the lowest tops. DFT tried 2 of the lowest paths, and a lower one may exist. Moves between sites and conformers are taken to be faster than the step. One calculator jumped between all these structures, which is the likely cause of any warning on its trajectory's energy.", "known_errors": ["Against 15 barriers of small molecules on Ru, Rh, Ir and NiAl, derived from measurements (three are those of functionals that match molecular beams, one of them RPBE), the mean absolute error was 0.41 eV (46% of the mean size) in rev-vdW-DF2, 0.50 (55%) in r²SCAN+rVV10, 0.35 (39%) in optB88-vdW and 0.16 (18%) in RPBE. On average rev-vdW-DF2 put the 7 from the gas 0.56 eV (77%) too low, the 5 splittings on the surface 0.29 eV (31%) too low and the 3 recombinations 0.28 eV (22%) too high. In rev-vdW-DF2, 29 differences between them of over 0.2 eV (0.87 on average) were 58% off, and 86% had the right sign. So rev-vdW-DF2 missed our pass mark (0.2 eV and 25%, with differences under 50% off and 85% right in sign). RPBE met it. Trends between faces are barely tested. No measured case had a halogen, a precursor or a large ligand, or was on Mo or a silicide.", "A random 162 steps were searched again on PET-MAD alone, about three times as hard and from another seed. In rev-vdW-DF2 its top was over 0.1 eV lower (about 14% of a typical barrier) in 24, and that much higher in 11. Only 10 of the lower ones were converged saddles that lead to the products, and those were at most 0.5 eV lower.", "As a test of the program alone, VASP made r²SCAN+rVV10 single points on the same structures for 1099 steps of smaller fragments without spin. Its barriers differed from our DFT code's by a mean 0.004 eV (0.6% of their mean size), and by at most 0.03."], "outcome": "The top is a saddle that was converged on DFT's forces, with a negative curvature along its mode. DFT relaxations from its two sides gave the structures before and after it. Those could stop at 0.05 eV/Å, so either may be a shelf and no true minimum.", "top_above_the_reactants_eV": {"rev-vdW-DF2": 0.96, "r²SCAN+rVV10": 1.03, "optB88-vdW": 0.99, "RPBE": 1.06, "range": "0.10 eV, 10% of their mean size (0.07 eV without RPBE)"}, "reaction_energy_eV": {"rev-vdW-DF2": 0.46, "r²SCAN+rVV10": 0.42, "optB88-vdW": 0.47, "RPBE": 0.51, "range": "0.09 eV, 19% of their mean size (0.05 eV without RPBE)", "signs": "agree"}, "rates": {"about": "By transition-state theory, at kT/h over the highest in free energy of the top and the two sides, with no tunnelling, diffusion or count of equivalent paths. Where two fragments meet, a constant is per site, and is to be multiplied by both coverages. The adsorbate's atoms vibrate harmonically on a rigid slab, with imaginary modes and those under 50 cm⁻¹ raised to that, which understates the entropy of what is loosely bound.", "°C": [200, 300, 400], "forward": {"rev-vdW-DF2_zero_point_change_to_the_top_eV": -0.06, "rev-vdW-DF2_prefactor_over_the_top_at_300_°C_per_s": "1.8e+12", "log10_rate_constant_per_s": {"rev-vdW-DF2": [2.5, 4.3, 5.5], "r²SCAN+rVV10": [1.8, 3.7, 5.0], "optB88-vdW": [2.2, 4.0, 5.2], "RPBE": [1.5, 3.4, 4.8], "range": [1.0, 0.9, 0.7], "range_without_RPBE": [0.7, 0.6, 0.5]}}, "backward": {"rev-vdW-DF2_zero_point_change_to_the_top_eV": -0.04, "rev-vdW-DF2_prefactor_over_the_top_at_300_°C_per_s": "1.0e+13", "log10_rate_constant_per_s": {"rev-vdW-DF2": [8.0, 8.9, 9.5], "r²SCAN+rVV10": [6.9, 8.0, 8.7], "optB88-vdW": [7.8, 8.7, 9.4], "RPBE": [7.5, 8.5, 9.2], "range": [1.1, 0.9, 0.8], "range_without_RPBE": [1.1, 0.9, 0.8]}}}, "in_rev-vdW-DF2": {"apart": {"SiHCH3*": "Si to 3 Ni and 1 Si; H to 1 Ni", "CH3*": "C to 1 Ni and 1 Si; H to 1 Ni", "SiH*": "Si to 4 Ni and 3 Si"}, "along_the_path": {"before": {"eV_against_the_top_on_the_structures_mesh": -0.6, "parting_C1–Si5_Å": 1.93, "bonded": "C to 1 Ni; H to 1 Ni; Si to 3 Ni"}, "top": {"eV_against_the_top_on_the_structures_mesh": 0.0, "parting_C1–Si5_Å": 2.71, "bonded": "C to 1 Ni; Si to 3 Ni and 1 Si"}, "after": {"eV_against_the_top_on_the_structures_mesh": -0.04, "parting_C1–Si5_Å": 3.2, "bonded": "C to 2 Ni; H to 1 Ni; Si to 3 Ni and 2 Si"}}, "at_the_top": {"bonds_to_the_slab_Å": {"C1–Ni(s)": [2.01], "Si5–Ni(s)": [2.2, 2.2, 2.45], "Si5–Si(s)": [2.81]}, "own_bonds_Å": {"C1–H2": 1.1, "C1–H3": 1.1, "C1–H4": 1.14, "Si5–H6": 1.51}, "bader_charge_e": 0.26, "bader_charges_e": {"C1": -0.27, "H2": 0.0, "H3": 0.04, "H4": -0.02, "Si5": 1.13, "H6": -0.61}, "work_function_eV": {"clean": 4.95, "with_it": 4.73}, "d_band_centre_of_the_bonded_atoms_when_clean_eV": -1.52, "largest_move_of_a_slab_atom_Å": 0.32, "wavenumbers_cm-1": "92i 100 123 257 288 305 414 421 562 647 730 1217 1320 1390 2051 2571 2912 3003", "structure_Å": "C1 0.00 0.00 1.72; H2 -0.65 0.59 2.39; H3 0.43 -0.84 2.28; H4 0.86 0.72 1.53; Si5 -2.62 -0.20 1.05; H6 -3.10 -0.88 2.30; Ni(s) -0.77 -0.91 0.10; Ni(s) -2.81 -0.43 -1.38; Si(s) -1.25 1.27 -0.92; Ni(s) -3.45 1.54 -0.01"}}, "run_times": ["a search for a fragment's poses with the learned potential PET-MAD (78 atoms): 192 s on 16 vCPUs (Intel Xeon).", "a search for a step's saddles with the learned potential PET-MAD (78 atoms): 1,051 s on 16 vCPUs (AMD EPYC).", "rev-vdW-DF2 search for a saddle and its ends in our DFT code, with the learned potential PET-MAD choosing the steps (78 atoms): 406 s on 16 vCPUs (AMD EPYC).", "rev-vdW-DF2 relaxation of a slab in our DFT code (72 atoms): 23 s on 16 vCPUs (AMD EPYC).", "rev-vdW-DF2 single point on a slab in our DFT code, with a search for lower electronic states, 3 runs (72 to 78 atoms): 21 to 656 s each on 16 vCPUs (AMD EPYC, Intel Xeon).", "r²SCAN+rVV10 single point on a slab in our DFT code, with a search for lower electronic states, 2 runs (72 to 78 atoms): 89 to 242 s each on 16 vCPUs (AMD EPYC, Intel Xeon).", "optB88-vdW single point on a slab in our DFT code, with a search for lower electronic states, 2 runs (72 to 78 atoms): 32 to 45 s each on 16 vCPUs (AMD EPYC).", "RPBE single point on a slab in our DFT code, with a search for lower electronic states, 2 runs (72 to 78 atoms): 26 to 35 s each on 16 vCPUs (AMD EPYC).", "searches for saddles and their ends with a learned potential, and not DFT (78 atoms): 28 s on one shared H100.", "rev-vdW-DF2 force constants of an adsorbate by finite differences in our DFT code (78 atoms): 470 s on 16 vCPUs (AMD EPYC)."]}